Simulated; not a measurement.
{"reaction": "[Ge(OtBu)2]2 → 2 Ge(OtBu)2", "what": "Splitting the dimer of bis(tert-butoxo)germanium, in the gas", "ligands": {"OtBu": "tert-butoxo"}, "about": "Each species is calculated as one uncharged molecule in vacuum, in its lowest form found, whatever its form in a real solid, liquid or vapour. Molecules are chosen to fill series, and some have never been made.", "series": ["Splitting the dimer of M(OtBu)2, in the gas", "Splitting the dimer of GeZ2, in the gas"], "method": {"program": "The DFT code, in Gaussian basis sets, with all electrons and scalar relativity (X2C).", "structures": "Shapes, conformers and spins were searched with the learned potential OrbMol-v2. The lowest few of each spin were then relaxed in PBE0-D3(BJ), which also gave the harmonic vibrations. That used x2c-TZVPPall on C and H, and the energies' basis on other atoms.", "energies": "Single points on those structures, each with a search for lower electronic states, in x2c-TZVPPall (quadruple zeta from K on) with added diffuse functions, and with no counterpoise correction. Open shells are unrestricted, and so is a singlet where that lowers it. Each species has the spin that is lowest in ωB97M-V, which is the main method. ωB97M(2) is a double hybrid.", "thermal_terms": "An ideal gas at 1 bar, of rigid rotors with PBE0-D3(BJ)'s unscaled harmonic vibrations. The entropy of modes under about 100 cm⁻¹ is damped by Grimme's formula. Only one conformer counts, so entropies and free energies of floppy molecules are rough. All the methods share these terms, and the spin–orbit shift.", "charges_and_bond_orders": "Intrinsic charges and spin populations come from the DFT code's own form of intrinsic atomic orbitals, and bond orders are Wiberg–Mayer indices in similar orbitals.", "spin_orbit_coupling": "Only degenerate radicals' first-order lowering is counted, from their PBE0 orbitals, or for a free atom from the DFT code's built-in PBE atom."}, "check_against_measurements": "This reaction counts as unchecked, as the check had too few cases like it. On 20 measured enthalpies of splitting dimers (halides of Li, Na, K, Al, Ga, In, Sn and Fe, and Al2Me6), ωB97M-V is off by a mean of 5 kJ/mol (3.1%), and passes the marks that were set beforehand.", "check_of_the_search": "Of 139 random reactions that were searched again, with 2.5 times the effort and other random starts, 0 of 263 species and 2 of 32 saddles came out over 4 kJ/mol lower. The largest fall in a barrier was 41 kJ/mol (13%). The reaction enthalpies moved by a mean of 0.1 kJ/mol (0.04%). That leaves out 1 whose repeat hadn't ended.", "products_less_reactants": {"enthalpy_at_298_K_kJ_per_mol": {"ωB97M-V": 108.4, "PBE0-D3(BJ)": 99.5, "r²SCAN-D4": 102.3, "ωB97M(2)": 100.4}, "agreement": "The 4 values agree on its sign. They span 9 kJ/mol, or 8% of ωB97M-V's.", "its_parts_kJ_per_mol": {"ωB97M-V electronic energy": 113.1, "spin–orbit shift": 0.0, "PBE0-D3(BJ) zero-point energy": -4.5, "heating to 298 K": -0.2}, "PBE0-D3(BJ)_entropy_at_298_K_J_per_mol_K": 221, "ωB97M-V_Gibbs_energy_at_1_bar_kJ_per_mol": {"298 K": 42, "500 K": -4, "700 K": -49}, "D3(BJ)_dispersion's_part_of_PBE0's_value_kJ_per_mol": 37.5}, "ceilings_on_the_rate": {"method": "A rough ceiling, as no path was searched: the equilibrium constant, times the rate at which the two products would rejoin if every collision of hard spheres 5 Å across did so, and at most kT/h. A barrier to rejoining, a change of spin or the need to line up makes the real rate lower, perhaps by powers of ten. It's the forward rate alone, in the high-pressure limit, so a small molecule at a reactor's pressure can be far slower, and a surface far faster. The rates aren't checked against measurements, and an error of 10 kJ/mol changes one 8-fold at 300 °C. The methods share their entropies, whose error can be tenfold too, and isn't in the spread.", "200 °C": {"log10_of_the_rate_per_s": {"ωB97M-V": 9.0, "PBE0-D3(BJ)": 10.0, "r²SCAN-D4": 9.7, "ωB97M(2)": 9.9}, "spread_across_methods_in_powers_of_ten": 1.0, "in_ωB97M-V": {"set_by": "the products' parting", "ΔH_kJ_per_mol": 106, "log10_of_the_prefactor_of_exp(−ΔH/RT)_per_s": 20.7}}, "300 °C": {"log10_of_the_rate_per_s": {"ωB97M-V": 11.1, "PBE0-D3(BJ)": 11.9, "r²SCAN-D4": 11.6, "ωB97M(2)": 11.8}, "spread_across_methods_in_powers_of_ten": 0.8, "in_ωB97M-V": {"set_by": "the products' parting", "ΔH_kJ_per_mol": 104, "log10_of_the_prefactor_of_exp(−ΔH/RT)_per_s": 20.5}}, "400 °C": {"log10_of_the_rate_per_s": {"ωB97M-V": 12.5, "PBE0-D3(BJ)": 13.1, "r²SCAN-D4": 13.0, "ωB97M(2)": 13.1}, "spread_across_methods_in_powers_of_ten": 0.6, "at the cap that kT/h sets": ["PBE0-D3(BJ)"], "in_ωB97M-V": {"set_by": "the products' parting", "ΔH_kJ_per_mol": 102, "log10_of_the_prefactor_of_exp(−ΔH/RT)_per_s": 20.4}}}, "species": [{"species": "[Ge(OtBu)2]2", "name": "bis(tert-butoxo)germanium dimer", "formula": "C16H36Ge2O4", "spin": "singlet", "starts_relaxed": {"by the learned potential": 88, "by DFT, until clearly higher": 3}, "in_PBE0-D3(BJ)": {"bonds_to_the_centre": [{"ligand": "OtBu", "count": 2, "binds": "bridging", "distances_Å": {"Ge–O": [1.98, 1.982]}, "sum_of_those_bonds'_orders": 1.08, "ligand's_intrinsic_charge_e": -0.3}, {"ligand": "OtBu", "count": 2, "distances_Å": {"Ge–O": 1.822}, "bond_order": 0.81, "relaxed_force_constant_N_per_m": 268, "ligand's_intrinsic_charge_e": -0.45}], "angles_degrees": {"O–Ge–O": [74, 94]}, "distance_between_the_centres_Å": 3.162, "bond_order_between_the_centres": 0.05, "centre's_charge_e": {"intrinsic": 0.75, "Bader": 1.32}, "dipole_moment_D": 0.01, "highest_filled_level_eV": -5.86, "orbital_gap_eV": 5.39, "zero_point_energy_kJ_per_mol": 1324.1, "entropy_at_298_K_J_per_mol_K": 783, "strongest_harmonic_infrared_bands_[cm⁻¹,km/mol]": [[591, 294], [984, 321], [1212, 203], [1224, 332], [3135, 206]], "atoms_Å": "Ge 0.000 0.000 0.000; C 2.621 -0.726 2.580; C 1.168 -0.342 2.812; C 1.000 1.168 2.833; C 0.654 -0.932 4.115; O 0.360 -0.865 1.744; H 2.955 -0.357 1.612; H 2.733 -1.812 2.585; H 3.256 -0.313 3.367; H 1.376 1.620 1.913; H 1.564 1.595 3.664; H -0.051 1.436 2.953; H 0.780 -2.017 4.130; H -0.405 -0.706 4.243; H 1.210 -0.522 4.960; C 2.581 2.108 -0.610; C 2.405 0.797 -1.371; C 1.654 1.053 -2.674; C 3.768 0.191 -1.674; O 1.724 -0.155 -0.569; H 1.609 2.554 -0.379; H 3.149 2.831 -1.199; H 3.115 1.934 0.325; H 1.523 0.121 -3.224; H 2.201 1.754 -3.308; H 0.667 1.481 -2.477; H 4.368 0.860 -2.294; H 4.307 -0.003 -0.746; H 3.644 -0.757 -2.200; Ge -0.036 -2.790 1.488; C -2.644 -2.070 -1.104; C -1.190 -2.454 -1.328; C -1.022 -3.964 -1.343; C -0.669 -1.867 -2.629; O -0.387 -1.927 -0.258; H -2.983 -2.436 -0.136; H -2.756 -0.984 -1.113; H -3.275 -2.485 -1.893; H -1.401 -4.413 -0.424; H -1.581 -4.394 -2.176; H 0.030 -4.232 -1.457; H -0.797 -0.782 -2.648; H 0.391 -2.092 -2.751; H -1.220 -2.280 -3.476; C -2.634 -4.879 2.096; C -2.452 -3.567 2.854; C -1.708 -3.825 4.160; C -3.811 -2.950 3.150; O -1.760 -2.623 2.053; H -1.665 -5.333 1.870; H -3.211 -5.596 2.684; H -3.162 -4.704 1.157; H -1.572 -2.893 4.708; H -2.264 -4.519 4.795; H -0.725 -4.262 3.969; H -4.420 -3.613 3.769; H -4.346 -2.755 2.218; H -3.683 -2.001 3.673"}}, {"species": "Ge(OtBu)2", "name": "bis(tert-butoxo)germanium", "formula": "C8H18GeO2", "spin": "singlet", "spins_tried": ["singlet", "triplet"], "starts_relaxed": {"by the learned potential": 38, "by DFT, until clearly higher": 4}, "in_PBE0-D3(BJ)": {"bonds_to_the_centre": [{"ligand": "OtBu", "count": 1, "distances_Å": {"Ge–O": 1.8}, "bond_order": 0.88, "relaxed_force_constant_N_per_m": 309, "ligand's_intrinsic_charge_e": -0.41}, {"ligand": "OtBu", "count": 1, "distances_Å": {"Ge–O": 1.765}, "bond_order": 0.99, "relaxed_force_constant_N_per_m": 364, "ligand's_intrinsic_charge_e": -0.38}], "angles_degrees": {"O–Ge–O": [99]}, "centre's_charge_e": {"intrinsic": 0.79, "Bader": 1.27}, "dipole_moment_D": 1.6, "highest_filled_level_eV": -7.03, "orbital_gap_eV": 5.63, "zero_point_energy_kJ_per_mol": 659.8, "entropy_at_298_K_J_per_mol_K": 502, "strongest_harmonic_infrared_bands_[cm⁻¹,km/mol]": [[979, 298], [1000, 137], [1212, 207], [1387, 92], [3134, 173]], "atoms_Å": "Ge 0.000 0.000 0.000; C 0.342 4.039 0.688; C 0.048 2.623 1.157; C -1.389 2.521 1.653; C 1.022 2.220 2.257; O 0.230 1.786 0.018; H 0.227 4.753 1.505; H 1.363 4.105 0.310; H -0.340 4.318 -0.117; H -2.082 2.766 0.846; H -1.566 3.208 2.482; H -1.609 1.509 2.003; H 0.814 1.206 2.610; H 0.947 2.894 3.112; H 2.047 2.251 1.881; C 2.108 1.144 -2.540; C 0.785 0.449 -2.825; C 0.945 -0.546 -3.964; C -0.301 1.462 -3.157; O 0.392 -0.327 -1.689; H 2.867 0.407 -2.271; H 2.453 1.683 -3.425; H 1.997 1.854 -1.720; H 1.248 -0.037 -4.881; H 1.703 -1.289 -3.712; H 0.003 -1.064 -4.147; H -1.251 0.950 -3.326; H -0.422 2.172 -2.339; H -0.043 2.012 -4.064"}}], "notes_on_the_results": {"remarks": ["The dimer is bridged by 2 OtBu."]}, "run_times": ["search over shapes, conformers and spins, with the learned potential OrbMol-v2, 2 runs (29 to 58 atoms): 310 to 2,091 s each on 4 vCPUs (AMD EPYC).", "PBE0-D3(BJ) relaxations and vibrations, in the DFT code (58 atoms): 1,670 s on 32 vCPUs (Intel Xeon).", "single points in four functionals, with PBE0's charges and bond orders, in the DFT code (58 atoms): 508 s on 32 vCPUs (AMD EPYC).", "PBE0-D3(BJ) relaxations and vibrations, in the DFT code (29 atoms): 379 s on 16 vCPUs (AMD EPYC).", "single points in four functionals, with PBE0's charges and bond orders, in the DFT code (29 atoms): 232 s on 16 vCPUs (AMD EPYC)."]}